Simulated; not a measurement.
{"formula": "NbVO5", "space_group": "P4/nmm", "property": "elastic stiffness", "method": {"name": "r²SCAN, from the stresses under strains of about 1% with the atoms relaxed, at 0 K", "program": "dft", "known_error": "In our tests of r²SCAN on semiconductors and insulators without moments, the bulk modulus was typically 6% from the measured one (167 crystals), and the shear modulus 4%, mostly too high (57)."}, "notes": ["The constants are the independent ones, in Voigt's notation, with x along a and y in the plane of a and b.", "The first three moduli are a polycrystal's, as Hill's means of Reuss's and Voigt's bounds, and they give the sound speeds and the Debye temperature. The hydrostatic bulk modulus is a single crystal's, in the limit of zero pressure. The minimum conductivity is Cahill's estimate of what vibrations alone would carry in the same solid fully disordered, at high temperature, and isn't the crystal's.", "An elastically stable crystal can still have unstable vibrations.", "The remaining notes are on the crystal's structure and ground state.", "In our tests on thirteen oxides of pentavalent V, the gap in r²SCAN was from 13% narrower than the measured one to 30% wider, and more often wider."], "caution": "The crystal's structure or ground state is in some doubt; see the notes after the results.", "values": {"bulk_modulus_GPa": 93.8, "shear_modulus_GPa": 47.9, "young_modulus_GPa": 123, "poisson_ratio": 0.28, "elastically_stable": true, "elastic_constants_GPa": {"C11": 236, "C12": 64.0, "C13": 54.6, "C33": 100, "C44": 37.5, "C66": 47.0}, "density_g_per_cm3": 3.96, "hydrostatic_bulk_modulus_GPa": 85.5, "bulk_modulus_bounds_GPa": [85.5, 102], "shear_modulus_bounds_GPa": [44.7, 51.0], "universal_anisotropy_index": 0.9, "bulk_over_shear_modulus": 1.96, "young_moduli_along_x_y_z_GPa": [201, 201, 80.4], "linear_compressibilities_along_x_y_z_per_TPa": [1.89, 1.89, 7.91], "longitudinal_sound_speed_km_per_s": 6.31, "transverse_sound_speed_km_per_s": 3.48, "mean_sound_speed_km_per_s": 3.87, "debye_temperature_K": 486, "minimum_lattice_thermal_conductivity_W_per_m_K": 1.3}, "structure": {"origin_choice": 2, "cell": {"a": 6.763, "c": 4.1}, "sites": [["Nb", "2c", 0.25, 0.25, 0.3038], ["V", "2a", 0.75, 0.25, 0], ["O", "2c", 0.25, 0.25, 0.7348], ["O", "8i", 0.25, 0.5416, 0.2336]], "relaxed_in": "r²SCAN", "starting_structure": "a calculated one from the Materials Project"}, "ground_state": {"method": "r²SCAN", "program": "dft", "energy_above_hull_meV_per_atom": 8, "magnetic_order": "none"}, "notes_on_the_results": {"notes": ["The remaining notes are on the crystal's structure and ground state.", "The crystal lies 8 meV per atom above another structure of this formula, one from the Materials Project in space group P2_1/c."]}, "run_times": {"this_property": ["r²SCAN relaxation in a fixed cell for the elastic constants, 5 runs (14 atoms, 90 k-points): from 12 s (1 step) to 38 s (6 steps) on 4 vCPUs, summing to 2.1 min."]}}